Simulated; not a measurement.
{"formula": "SrP2", "space_group": "P2_1/m", "property": "optical response and colour of a metal", "method": {"name": "r²SCAN", "program": "dft", "known_error": "In our tests on 21 metals, its reflectance near 633 nm missed the measured one by 4 percentage points in the median, but by 19 to 28 in copper, TiN and AuAl₂, and in an earlier test by 38 in VN."}, "notes": ["The spectrum is that of independent particles, without local fields or spin–orbit coupling. The free electrons' damping isn't calculated, but taken as 0.1 eV. The transitions between bands are smeared by 0.1 eV, and their lifetimes, which would smooth peaks and dips, are left out.", "A reflectance is a flat surface's at normal incidence, and the colour is that of its mirror reflection in daylight. They and ε are means over polarisations. The film is free-standing and has that mean ε, and the sunlight is AM1.5G. The sphere is far smaller than the wavelength, and a value for a range is a mean over photon energy. The dip is the lowest clear local minimum from 390 to 750 nm, and its place is only rough.", "The lowest plasmon is taken as the first energy at which ε₁ rises through zero with an ε₂ under 2, or under 5 if that zero is sharp. The strongest peak of energy loss can lie far higher. Over 8 eV ε₁ often grazes zero, so the plasmon can be many eV wide, and another zero could have counted. Its energy hasn't been tested against measurement."], "caution": "The crystal's structure or ground state is in some doubt; see the notes after the results.", "structure": {"cell": {"a": 4.329, "b": 3.73, "c": 8.718, "beta": 99.71}, "sites": [["Sr", "2e", 0.0753, 0.25, 0.2251], ["P", "2e", 0.4805, 0.25, 0.9275], ["P", "2e", 0.652, 0.25, 0.4843]], "relaxed_in": "r²SCAN", "starting_structure": "a calculated one from the Alexandria database"}, "values": {"unscreened_plasma_energy_of_free_electrons_eV": 2.84, "least_unscreened_plasma_energy_over_polarisations_eV": 1.65, "polarisation_of_plasmon_and_onset": "in the direction in which the crystal conducts best", "lowest_plasmon_eV": 14.18, "interband_onset_eV": null, "reflectance_percent": {"450 nm": 28, "550 nm": 25, "633 nm": 27, "650 nm": 28}, "permittivity_at_633_nm": {"ε1": 3.8, "ε2": 4.9}, "dip_in_reflectance": {"wavelength_nm": 560, "reflectance_percent": 25}, "interband_ε2": {"0.5 eV": 21, "0.75 eV": 16, "1 eV": 11, "1.25 eV": 7.3, "1.5 eV": 5.3, "2 eV": 4.7, "3 eV": 5.3, "5 eV": 9.5}, "colour_CIELAB": {"L*": 57, "a*": 3, "b*": -4, "C*": 5}, "sunlight_absorbed_by_an_opaque_piece_percent": 66, "daylight_through_a_10_nm_film_percent": 63, "width_of_hyperbolic_range_eV": 0.0, "absorption_of_a_small_sphere_in_water_um2_per_um3": {"400 to 700 nm": 10, "700 to 1350 nm": 7.6}, "mean_interband_ε2_from_800_to_2500_nm": 12}, "ground_state": {"method": "r²SCAN", "program": "dft", "energy_above_hull_meV_per_atom": 95, "magnetic_order": "none"}, "notes_on_the_results": {"notes": ["The free electrons' plasma energy is 2.84 eV (4.3 along b, 1.8 perpendicular to the bc plane and 1.6 along c). The plasmon is given for light polarised in the direction in which the crystal conducts best. That polarisation's ε₁ first rises through zero at 1.96 eV, but with an ε₂ of 8.1 that is too damped to count as a plasmon. The lowest zero that is sharp, or has little loss, is the plasmon at 14.18 eV.", "Up to 8 eV, the mean ε₂ of the transitions between bands has a local peak of 12 at 4.2 eV. For light polarised in the direction in which the crystal conducts best, the ε₂ of the transitions between bands is already over 1 at 0.3 eV, the lowest energy that is looked at, so no onset is given. A clear window, in which it stays under 1 just above the plasmon, is looked for only where the plasmon lies under 5 eV.", "At 633 nm, by axis, ε is 0.02 + 8.1i along b, 5.2 + 4.2i at 21° from c and 6.2 + 2.5i at 31° from a. Depending on the polarisation, the reflectance runs from 20 to 39%, a contrast of 18 points by the unrounded values.", "Between 0.5 and 5 eV, a small sphere of it in water absorbs with its most prominent peak at 1.96 eV, where its cross-section for each volume is 12 μm² per μm³ and ε is 0.03 + 8.1i for the polarisation that absorbs most. By 5 eV that cross-section has risen further, to 42. The sphere's plasmon needs ε₁ near −3.5 and a small ε₂.", "From 4.40 eV to 7.06 eV, ε₁ is negative for one polarisation and positive for another, and that is the widest of several such stretches. But to count as hyperbolic it has to be larger in size than ε₂ in both, and no such range is 0.05 eV wide. Within that stretch it comes nearest at 5.64 eV, where ε is −4.9 + 8.0i along b and 3.9 + 6.7i at 21° from c.", "The remaining notes are on the crystal's structure and ground state.", "The crystal lies 95 meV per atom above another structure of this formula, one from the Materials Project in space group P2_1/c."]}, "run_times": {"this_property": ["r²SCAN single point with independent-particle optics (6 atoms, 448 k-points, 224-point k-mesh for the optics, 71 bands, k·p interpolation between the k-points): 35 s on 4 vCPUs (Intel Xeon)."]}}